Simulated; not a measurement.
{"formula": "Zn3WN4", "space_group": "Pmn2_1", "property": "surface energy and band edges", "of": {"face": "(1 1 0)", "termination": "Zn, with N at 0.10 Å and Zn at 0.36 Å beneath it as cut"}, "method": {"name": "r²SCAN on a slab, with HSE06 for the band edges that are marked so", "program": "dft", "known_error": "In our tests on ten faces, ionisation energies were on average 0.4 eV off in HSE06 and 0.8 in r²SCAN, and up to 1.1 and 1.7 too low (MgO), and seven faces' affinities 0.3 and 0.4 eV off on average, and up to 0.9 and 1.2; the surface energy is untested."}, "notes": ["The cut breaks 13.1 Zn–N (2.02 to 2.04 Å) bonds per nm², for the two new faces together.", "The slab is bare and stoichiometric. A learned potential (PET-OMat) chose its cut and starting positions, from which r²SCAN relaxed it, with its middle held. A reconstruction may have been missed.", "The values leave out spin–orbit coupling.", "The remaining notes are on the crystal's structure and ground state.", "The gap in r²SCAN is typically 20 to 30% too narrow, by our tests."], "values": {"surface_energy_J_per_m2": 1.04, "ionisation_energy_eV": 5.64, "electron_affinity_eV": 2.65, "ionisation_energy_hse06_eV": 6.1, "electron_affinity_hse06_eV": 2.26, "gap_at_face_eV": 2.99, "tensile_surface_stress_averaged_over_directions_N_per_m": -1.3, "outer_atoms_move_out_from_slab_middle_A": {"Zn": -0.29}}, "structure": {"cell": {"a": 6.514, "b": 5.634, "c": 5.309}, "sites": [["Zn", "2a", 0, 0.1676, 0], ["Zn", "4b", 0.2487, 0.3324, 0.4993], ["W", "2a", 0, 0.83, 0.5], ["N", "2a", 0, 0.1433, 0.6163], ["N", "2a", 0, 0.8292, 0.1498], ["N", "4b", 0.2366, 0.6735, 0.6159]], "relaxed_in": "r²SCAN", "starting_structure": "a calculated one from the Materials Project", "slab": {"atoms": 80, "thickness_A": 21.3, "surface_cell": {"a": 5.31, "b": 8.61, "gamma": 90.0}}}, "ground_state": {"method": "r²SCAN", "program": "dft", "energy_above_hull_meV_per_atom": 0, "magnetic_order": "none"}, "run_times": {"this_property": ["The learned potential PET-OMat, first guess at the structure, which DFT may not use (16 atoms): 7 s on 4 vCPUs (AMD EPYC).", "The learned potential PET-OMat, screening and relaxations of candidate slabs, 3 runs (at most 128 atoms): from 1.8 min (1 face) to 5.7 min (13 faces) on 16 vCPUs, summing to 9.5 min.", "r²SCAN relaxation in a fixed cell (32 atoms, 12 k-points, cell with vacuum, 5 steps): 35 s on 4 vCPUs (AMD EPYC 9R45).", "r²SCAN relaxation in a fixed cell, 4 runs (cell with vacuum): from 13 s (32 atoms, 9 k-points, 5 steps) to 39 s (80 atoms, 8 k-points, 5 steps) on 16 vCPUs (AMD EPYC), summing to 89 s.", "r²SCAN relaxation in a fixed cell (48 atoms, 8 k-points, cell with vacuum, 5 steps): 4 s on one H100 GPU.", "r²SCAN single point, 9 runs: from 12 s (16 atoms, 80 k-points) to 44 s (32 atoms, 16 k-points, cell with vacuum) on 4 vCPUs, summing to 3.7 min.", "r²SCAN single point, 4 runs (cell with vacuum): from 19 s (48 atoms, 16 k-points) to 33 s (80 atoms, 12 k-points) on 16 vCPUs (AMD EPYC), summing to 97 s.", "r²SCAN single point with band energies, 3 runs (bands at 22 k-points, cell with vacuum): from 31 s (48 atoms, 16 k-points) to 85 s (80 atoms, 12 k-points) on 16 vCPUs (AMD EPYC), summing to 2.5 min.", "r²SCAN single point with band energies, 2 runs (16 atoms, bands at 1 k-point): 8 s (32 k-points) and 10 s (54 k-points) on 4 vCPUs (AMD EPYC).", "HSE06 single point with band energies (16 atoms, 54 k-points, bands at 6 k-points): 17 s on 16 vCPUs (AMD EPYC).", "HSE06 single point, 3 runs (6 k-points, cell with vacuum): from 3.1 min (32 atoms) to 11 min (48 atoms) on 16 vCPUs (AMD EPYC), summing to 18 min.", "Together these used 9.3 vCPU-hours and 4 s of an H100.", "These runs were for 3 cuts of its faces together."]}}